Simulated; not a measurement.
{"formula": "La2Rh3CuSi4", "space_group": "P-4m2", "property": "Bader charges", "method": {"name": "r²SCAN, with Bader's analysis of the density", "program": "our DFT code", "known_error": "In our tests on over 100 crystals, our DFT code's and VASP's mean charges of an element differed by 0.01 e in the median, and by about 0.3 e at most, in perchlorates, where our DFT code's match a calculation with all the electrons."}, "notes": ["Sites are numbered by element in the order of the structure's list, and are given only where an element's atoms differ by 0.05 e or more.", "A Bader charge is not an oxidation state: in a salt it's usually smaller, and in an alloy it also counts how the atoms share the space.", "Our own script averages the atoms' charges, and gives any maximum of the density on a bond between two like atoms of a non-metal or metalloid to those atoms.", "Electrons between the atoms, as in an electride, count as an atom's unless the density has a maximum there."], "values": {"mean_charges_e": {"La": 1.57, "Rh": -1.24, "Cu": -0.22, "Si": 0.2}, "charges_of_unlike_sites_e": {"Rh1": -1.02, "Rh2": -1.35, "Si1": 0.4, "Si2": 0.39, "Si3": 0.0}, "mean_basin_volumes_Å3": {"La": 20.1, "Rh": 20.5, "Cu": 14.3, "Si": 14.9}}, "structure": {"cell": {"a": 4.233, "c": 9.803}, "sites": [["La", "2g", 0, 0.5, 0.2516], ["Rh", "1a", 0, 0, 0], ["Rh", "2g", 0, 0.5, 0.6235], ["Cu", "1b", 0.5, 0.5, 0], ["Si", "1c", 0.5, 0.5, 0.5], ["Si", "1d", 0, 0, 0.5], ["Si", "2g", 0, 0.5, 0.8731]], "relaxed_in": "r²SCAN", "starting_structure": "a calculated one from the Alexandria database"}, "ground_state": {"method": "r²SCAN", "program": "our DFT code", "energy_above_hull_meV_per_atom": 88, "magnetic_order": "none"}, "run_times": {"this_property": ["Our DFT code, r²SCAN single point with Bader charges (10 atoms, 486 k-points): 45 s on 4 vCPUs (AMD EPYC)."]}}